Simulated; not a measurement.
{"material": "amorphous Hf₄₈Ti₂₂La₂₀Ba₁₀ oxide", "nominal_atomic_percent": {"Ba": 3.57, "Hf": 17.14, "La": 7.14, "O": 64.29, "Ti": 7.86}, "how_its_cells_were_made": "The learned potential PET-MAD-S 1.6 cooled 6 melts of about 99 atoms (starting temperature 4000 to 4400 K) at 88 to 98 K/ps, with its pressure corrected to DFT's, to 45% of their starting temperature, and then to 300 K in a few ps. VASP, in r²SCAN+rVV10 without spin, then relaxed each glass's atoms and volume at 0 K. Springs kept the hot anions from pairing. So fast a quench leaves more disorder than a real glass has, and the composition may really crystallise or unmix.", "cell": "Number 4 of 6. One cell's values scatter about the glass's.", "atoms_in_the_cell": {"Ba": 3, "Hf": 17, "La": 6, "O": 62, "Ti": 8}, "structure": {"method": "A learned potential's quench, last relaxed in r²SCAN+rVV10 by our DFT code.", "cubic_cell_side_angstrom": 10.985, "positions_angstrom": {"Ba": [[4.89, 1.52, 4.81], [1.19, 5.26, 9.77], [5.74, 8.82, 3.7]], "Hf": [[6.74, 7.15, 7.06], [4.61, 7.98, 9.22], [4.77, 4.51, 7.19], [3.36, 7.44, 1.19], [1.22, 1.43, 0.35], [3.1, 2.34, 8.79], [3.79, 6.08, 4.56], [6.41, 6.01, 1.14], [9.7, 6.88, 5.25], [5.74, 3.24, 10.53], [8.35, 9.83, 6.14], [0.73, 6.83, 2.88], [7.4, 0.81, 1.75], [9.81, 10.03, 3.3], [4.72, 0.21, 0.67], [8.59, 4.32, 6.98], [2.14, 9.64, 9.62]], "La": [[10.87, 0.95, 7.88], [6.65, 10.97, 8.93], [3.01, 3.74, 2.07], [2.05, 9.19, 5.94], [9.7, 3.66, 2.58], [1.25, 3.93, 5.86]], "O": [[10.44, 1.6, 10.22], [5.71, 2.04, 1.15], [10.22, 8.23, 2.14], [8.44, 6.54, 0.46], [3.57, 7.95, 4.97], [1.97, 0.68, 9.23], [2.86, 10.68, 4.03], [3.97, 2.61, 6.98], [1.37, 3.11, 8.04], [3.1, 5.26, 6.34], [8.07, 3.33, 4.6], [1.43, 10.3, 0.45], [6.66, 10.76, 0.14], [4.23, 9.94, 10.02], [2.38, 2.96, 10.68], [6.6, 3.9, 6.64], [10.1, 5.81, 3.55], [8.94, 9.01, 10.3], [0.47, 7.8, 4.77], [9.87, 4.41, 0.14], [4.38, 4.02, 9.11], [10.34, 5.31, 6.39], [9.03, 8.0, 7.02], [8.89, 10.39, 8.02], [7.16, 5.19, 2.87], [0.73, 2.68, 1.79], [3.97, 9.44, 1.59], [10.14, 6.85, 9.31], [9.43, 2.45, 6.75], [7.85, 5.88, 8.24], [7.94, 5.93, 5.59], [10.79, 2.36, 4.5], [2.6, 7.73, 10.27], [1.97, 5.41, 3.85], [4.93, 4.13, 4.22], [6.42, 8.55, 8.66], [8.77, 0.98, 3.33], [5.05, 7.15, 0.02], [7.43, 0.67, 5.81], [0.6, 10.93, 2.95], [1.84, 5.99, 1.32], [8.61, 10.13, 1.73], [7.44, 2.2, 9.6], [1.47, 0.67, 6.09], [5.8, 0.16, 2.71], [7.14, 4.72, 10.59], [6.56, 8.94, 6.12], [8.76, 8.68, 4.44], [0.43, 9.4, 8.47], [4.9, 4.54, 0.89], [5.07, 6.42, 8.03], [9.35, 4.0, 8.84], [8.41, 2.45, 1.09], [9.94, 10.87, 5.32], [7.02, 7.94, 1.77], [4.73, 1.45, 9.82], [5.6, 6.14, 5.55], [1.99, 8.36, 2.51], [3.16, 8.88, 7.94], [2.99, 1.0, 1.54], [2.47, 2.5, 4.17], [4.51, 6.56, 2.62]], "Ti": [[2.36, 10.21, 2.33], [8.8, 5.59, 9.88], [6.67, 4.73, 4.54], [8.85, 1.67, 5.12], [1.27, 1.17, 4.35], [9.05, 2.82, 10.37], [8.65, 8.32, 1.04], [9.75, 8.6, 8.76]]}}, "density": {"method": "The volume that VASP's r²SCAN+rVV10 gave after the learned potential's quench.", "known_error": "It was 4% from the measured density (root mean square) in 45 oxide glasses and dense films.", "g_per_cm3": 7.08}, "thermal_conductivity": {"method": "Calculated by the harmonic theory of Allen and Feldman, in r²SCAN+rVV10 without spin, by our plane-wave PAW DFT code. That relaxed the cell's atoms again at its volume, to 0.003 eV/Å, and found its force constants by perturbation theory, at 500 eV and Γ. They were interpolated to 4×4×4 wavevectors, with the long-ranged forces of the Born charges. A mode's diffusivity sums its couplings to the others by the heat flux, and we gave that sum's delta function a Gaussian's standard deviation of 1.1 meV, which is four spacings of the lower half of the modes. The modes have Bose–Einstein statistics, and the structure is frozen at every temperature. Anharmonicity, the long free paths of sound waves, any electrons' heat and a film's interfaces are left out.", "known_error": "It usually reads low, and it failed its check on films. For about 55 bulk oxide glasses at room temperature, it gave a median 0.8 of the measured value, and 0.65 to 1.1 for eight in ten. About a quarter of those were measured as diffusivities, which we multiplied by our own heat capacities. For 19 oxide and nitride films the median was 0.8 too, but that range was 0.5 to 1.6, and it predicted the changes between one laboratory's films no better than assuming none. In–Zn and In–Ga–Zn oxides read 0.45 to 0.75, and no oxide of Hf or Zr could be checked. Other temperatures are nearly unchecked, and the cold values can be much lower still, as Si₃N₄'s was at 100 K.", "at_300_k_w_per_m_k": 0.737, "along_x_y_and_z_at_300_k_w_per_m_k": [0.677, 0.801, 0.733], "by_temperature_w_per_m_k": {"100 K": 0.372, "150 K": 0.507, "200 K": 0.61, "250 K": 0.684, "300 K": 0.737, "400 K": 0.803, "500 K": 0.84, "600 K": 0.862}}, "dielectric_response": {"method": "Perturbation theory in r²SCAN+rVV10 by our DFT code, on a shifted 2×2×2 mesh, with the ions' part from the harmonic modes at Γ. One soft mode can dominate that part in a cell.", "known_error": "These weren't themselves checked against measurements. In 356 oxide cells both constants were a median 2% above those of a method in VASP, whose static constant erred by about 25% against measured oxides. That one was 1.6 to 1.8 times too high for five of nine films with much La or Zr, and only 0.4 to 0.6 of the four highest measured constants, those of Nb₂O₅, SrTa₂O₆, LaLuO₃ and a bismuth borate.", "electronic_dielectric_constant": 4.3, "static_dielectric_constant": 21.2, "mean_born_charges_e": {"Ba": 2.88, "Hf": 4.91, "La": 4.35, "O": -2.53, "Ti": 4.84}}, "run_times": ["r²SCAN+rVV10 relaxation, perturbation theory with a field and Allen–Feldman sums in our DFT code (96 atoms): 682 s on 16 vCPUs (AMD EPYC)."]}